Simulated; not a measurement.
{"formula": "Ba7Au4Zn", "space_group": "Cm", "property": "relaxed structure and formation energy", "method": {"name": "r²SCAN", "program": "dft", "known_error": "On alloys and other crystals with few anions or none in our tests, it missed measured formation enthalpies by 0.05 eV per atom and volumes by 1.5% on average. Its competing phases and elements may have used any of our builds. Put on one zero, their energies agreed within 0.13 meV per atom in nine of ten, but about one magnetic run in fifty ended in another state."}, "notes": ["A learned potential took the relaxation's first steps, and DFT finished it. No distortion of lower symmetry was looked for, except any that an order of spins or orbitals brings, so the crystal may be unstable against one.", "The values with spin–orbit coupling rest on a further run, with no atom moved and the spins started along c. All the others leave it out.", "The hull is built from a list of measured and predicted phases of these elements, in the same method. Most of those were relaxed by a learned potential and then loosely by DFT, which in a few left the potential's cell as it was.", "In our tests the cohesive energies of 22 transition metals missed by 0.4 eV per atom on average, and a compound carries its elements' errors in proportion.", "The states at the Fermi level are averaged over about 0.1 eV.", "A label such as Ba1 counts that element's sites, in the structure's order.", "The formation energy is relative to bcc Ba, fcc Au and hcp Zn.", "Our list of phases has no other structure of this formula, so none was compared."], "caution": "Some of these results are doubtful; see the notes after them.", "values": {"formation_energy_eV_per_atom": -0.533, "energy_above_hull_meV_per_atom": 46, "cohesive_energy_eV_per_atom": 2.99, "band_gap_eV": 0.0, "states_at_fermi_level_per_eV_per_atom": 0.68, "unenhanced_sommerfeld_coefficient_mJ_per_K2_per_mol_of_atoms": 1.6, "density_g_per_cm3": 6.06, "volume_Å3_per_atom": 41.4, "magnetic_order": "ferromagnetic", "kind_of_order_is_decided_in_this_method": false, "net_moment_μB_per_formula_unit": 0.15, "formation_energy_with_spin_orbit_eV_per_atom": -0.528, "band_gap_with_spin_orbit_eV": 0.0, "states_at_fermi_level_with_spin_orbit_per_eV_per_atom": 0.69, "dimensions_of_bonding": 3, "is_polar": true, "nearest_neighbours_Å": {"Ba–Au": 3.24, "Ba–Zn": 3.36}, "neighbours": {"Ba1": "4 Au (1 at 3.25, 2 at 3.35 and 1 at 3.36 Å)", "Ba2": "3 Au (1 at 3.24 and 2 at 3.36 Å), 1 Zn at 3.36 Å and 1 Ba at 4.21 Å", "Ba3": "3 Au (1 at 3.37 and 2 at 3.57 Å), 2 Zn at 3.39 Å and 2 Ba at 4.21 and 4.24 Å", "Ba4 and Ba6": "5 Au at 3.28 to 3.55 Å and 5 Ba at 4.18 to 4.39 Å", "Ba5": "2 Au at 3.25 Å and 2 Zn at 3.37 Å", "Ba7": "4 Au (2 at 3.27 and 2 at 3.64 Å), 1 Zn at 3.51 Å and 1 Ba at 4.18 Å", "Au1 and Au2": "6 Ba at 3.24 to 3.37 Å [octahedron, angles 84 to 96°]", "Au3 and Au4": "7 Ba at 3.35 to 3.64 Å", "Zn": "6 Ba at 3.36 to 3.51 Å [octahedron, angles 85 to 99°]"}, "lowest_mixture_of_other_formulas": [{"formula": "Ba3Au2", "space_group": "R-3", "share_of_atoms": 0.694, "formation_energy_eV_per_atom": -0.657, "structure_is_from": "the Materials Project"}, {"formula": "Ba2Au", "space_group": "Fd-3m", "share_of_atoms": 0.167, "formation_energy_eV_per_atom": -0.562, "structure_is_from": "Alexandria"}, {"formula": "Ba2Zn3", "space_group": "Immm", "share_of_atoms": 0.139, "formation_energy_eV_per_atom": -0.215, "structure_is_from": "Alexandria"}], "energy_above_that_mixture_meV_per_atom": 46}, "structure": {"cell": {"a": 15.758, "b": 4.565, "c": 14.225, "beta": 103.84}, "sites": [["Ba", "2a", 0, 0, 0], ["Ba", "2a", 0.0814, 0, 0.574], ["Ba", "2a", 0.2877, 0, 0.4324], ["Ba", "2a", 0.3887, 0, 0.7367], ["Ba", "2a", 0.5398, 0, 0.2796], ["Ba", "2a", 0.6964, 0, 0.8369], ["Ba", "2a", 0.7776, 0, 0.1392], ["Au", "2a", 0.0423, 0, 0.7876], ["Au", "2a", 0.1562, 0, 0.2072], ["Au", "2a", 0.3403, 0, 0.968], ["Au", "2a", 0.7425, 0, 0.6074], ["Zn", "2a", 0.9228, 0, 0.3691]], "relaxed_in": "r²SCAN", "before_relaxation": {"source": "a calculated one from the Alexandria database", "space_group": "Cm", "cell": {"a": 15.845, "b": 4.621, "c": 14.333, "beta": 104.11}, "sites": [["Ba", "2a", 0, 0, 0], ["Ba", "2a", 0.0805, 0, 0.5726], ["Ba", "2a", 0.2885, 0, 0.43], ["Ba", "2a", 0.3867, 0, 0.7371], ["Ba", "2a", 0.5403, 0, 0.2804], ["Ba", "2a", 0.6945, 0, 0.8341], ["Ba", "2a", 0.778, 0, 0.1383], ["Au", "2a", 0.0405, 0, 0.7859], ["Au", "2a", 0.156, 0, 0.207], ["Au", "2a", 0.3383, 0, 0.969], ["Au", "2a", 0.7419, 0, 0.6023], ["Zn", "2a", 0.9217, 0, 0.3657]]}}, "notes_on_the_results": {"notes": ["The magnetic order is undecided, since no order with opposed spins was tried. DFT often gives a metal weak moments that the real one lacks, so this one's may not be real."]}, "run_times": {"relaxation_and_ground_state": ["The learned potential PET-MAD, first guess at the structure, which DFT may not use (12 atoms): 14 s on 4 vCPUs (Intel Xeon).", "r²SCAN single point, 2 runs (12 atoms): 27 s (80 k-points, light settings) and 65 s (25 k-points, spin-polarised) on 4 vCPUs (AMD EPYC).", "r²SCAN single point, 2 runs (12 atoms, 80 k-points, spin-polarised, light settings): 24 to 38 s each on 16 vCPUs (AMD EPYC).", "r²SCAN relaxation, 3 runs (12 atoms): from 40 s (225 k-points, 4 steps) to 1.9 min (225 k-points, spin-polarised, 2 steps) on 16 vCPUs (AMD EPYC), summing to 4.4 min.", "r²SCAN single point with band energies (12 atoms, 225 k-points, bands at 168 k-points, spin-polarised): 3.4 min on 16 vCPUs (AMD EPYC).", "r²SCAN single point with density of states (12 atoms, 40 k-points, 320-point k-mesh for the density of states, spin-polarised): 59 s on 16 vCPUs (AMD EPYC).", "r²SCAN+SOC single point with density of states (12 atoms, 40 k-points, 320-point k-mesh for the density of states): 5.6 min on 16 vCPUs (AMD EPYC).", "Together these used 4.3 vCPU-hours."]}}